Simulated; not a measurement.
{"formula": "Sr3CaBr8", "space_group": "R-3m", "property": "band gap", "method": {"name": "HSE06, without phonons or spin–orbit coupling, but for the values that name the coupling", "program": "dft"}, "structure": {"cell": {"a": 9.032, "c": 17.873}, "sites": [["Sr", "9d", 0.5, 0, 0.5], ["Ca", "3b", 0, 0, 0.5], ["Br", "6c", 0, 0, 0.2519], ["Br", "18h", 0.16, 0.84, 0.585]], "relaxed_in": "r²SCAN+rVV10", "starting_structure": "a calculated one from the Alexandria database"}, "values": {"band_gap_eV": 5.47, "gap_type": "direct", "valence_top_at": "Γ", "conduction_bottom_at": "Γ", "least_direct_gap_eV": 5.47, "band_gap_with_spin_orbit_eV": 5.4}, "ground_state": {"method": "r²SCAN+rVV10", "program": "dft", "energy_above_hull_meV_per_atom": 47, "band_gap_eV": 4.84, "magnetic_order": "none"}, "notes_on_the_results": {"notes": ["The gap with spin–orbit coupling is HSE06's, less the 0.07 eV that the coupling takes from the gap in r²SCAN on this structure."], "on_the_method": {"known_error": "In our tests on ten ionic halides to which it gave 4 to 6 eV, HSE06 was 1.1 to 2.6 eV narrower than the measured band gap."}}, "run_times": {"this_property": ["HSE06 single point with band energies (12 atoms, 3×3×3 k-mesh, bands at 2 k-points): 12 s on 16 vCPUs (AMD EPYC).", "r²SCAN single point, 2 runs (12 atoms): 6 s (3×3×3 k-mesh) and 9 s (80 k-points) on 4 vCPUs (AMD EPYC).", "r²SCAN single point with band energies, 2 runs (12 atoms, 3×3×3 k-mesh): 6 s (bands at 3 k-points) and 17 s (bands at 42 k-points) on 4 vCPUs (AMD EPYC).", "r²SCAN+SOC single point with band energies (12 atoms, 3×3×3 k-mesh, with a search for the band edges over many further k-points): 8 s on 16 vCPUs (AMD EPYC).", "Together these used 7.9 vCPU-minutes.", "Of these, the runs added for a study of the band edges with spin–orbit coupling (methods run: r²SCAN, r²SCAN+SOC) used 4.7 vCPU-minutes.", "A calculation may also rest on runs that weren't added for it."]}}